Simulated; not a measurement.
{"step": "CH3CH2C(O)CCCHCHCH* → CH3CH2C(O)CCCHCHC* + H*", "face": "Mo(321)", "about": "Part of a network of reactions for the thermal atomic layer deposition of Mo on itself. The slab was cut from the crystal at rev-vdW-DF2's lattice (a = 3.149 Å), and is 8.2 Å thick, with its lowest 45% of atoms held. It has narrow (110) terraces, between close-packed steps. In rev-vdW-DF2's tests of this slab with Cl, CO and an adatom, a finer k-mesh than the energies' moved an energy of adsorption by up to 0.02 eV (0.9%), a wider cell (where the site was the same) by 0.010 eV (0.5%), and more held layers by 0.007 eV (0.4%), where the percentages are of those energies' mean size.", "method": "Plane-wave PAW DFT in our DFT code. rev-vdW-DF2 made the structures and vibrations, from starts that learned potentials proposed, and r²SCAN+rVV10, optB88-vdW and RPBE are single points on those structures. optB88-vdW is close kin to rev-vdW-DF2, so their agreement shows little, and RPBE has no dispersion, so it binds large fragments too weakly. A star marks what is adsorbed. Each fragment is alone in its cell on a clean face, where a film that grows is crowded and rough. Energies are electronic, with no zero-point energy unless they say so. The slab is Mo66, with its lowest 30 atoms held, in a cell of 1.11 nm² by 27.5 Å, with a dipole correction. Its k-mesh is 2×2 shifted for structures and 3×3 for energies, which are extrapolated from a Gaussian smearing of 0.2 eV. Each energy had a search for lower electronic states. rev-vdW-DF2's also tested for a magnet, and the other methods have spin only where it found one. Wavenumbers are with the slab held still, so by the reduced mass the stretch of a bond to one of its atoms is too low, by up to about half where that atom is much the lighter. Reactants and products are each at their lowest found, and apart, from runs that aren't among those timed here. Atoms count as bonded within 1.22 times the sum of their covalent radii plus 0.1 Å, and hollows of different stacking aren't told apart.", "search": "The learned potential PET-MAD began 18 scans and 40 guesses with the bonds half made, and refined the lowest, which it also tried at 24 other places. Another learned potential climbed from 32 copies of the lowest tops. DFT tried 2 of the lowest paths, and a lower one may exist. Moves between sites and conformers are taken to be faster than the step. One calculator jumped between all these structures, which is the likely cause of any warning on its trajectory's energy.", "known_errors": ["Against 15 barriers of small molecules on Ru, Rh, Ir and NiAl, derived from measurements (three are those of functionals that match molecular beams, one of them RPBE), the mean absolute error was 0.41 eV (46% of the mean size) in rev-vdW-DF2, 0.50 (55%) in r²SCAN+rVV10, 0.35 (39%) in optB88-vdW and 0.16 (18%) in RPBE. On average rev-vdW-DF2 put the 7 from the gas 0.56 eV (77%) too low, the 5 splittings on the surface 0.29 eV (31%) too low and the 3 recombinations 0.28 eV (22%) too high. In rev-vdW-DF2, 29 differences between them of over 0.2 eV (0.87 on average) were 58% off, and 86% had the right sign. So rev-vdW-DF2 missed our pass mark (0.2 eV and 25%, with differences under 50% off and 85% right in sign). RPBE met it. Trends between faces are barely tested. No measured case had a halogen, a precursor or a large ligand, or was on Mo or a silicide.", "A random 162 steps were searched again on PET-MAD alone, about three times as hard and from another seed. In rev-vdW-DF2 its top was over 0.1 eV lower (about 14% of a typical barrier) in 24, and that much higher in 11. Only 10 of the lower ones were converged saddles that lead to the products, and those were at most 0.5 eV lower.", "As a test of the program alone, VASP made r²SCAN+rVV10 single points on the same structures for 1099 steps of smaller fragments without spin. Its barriers differed from our DFT code's by a mean 0.004 eV (0.6% of their mean size), and by at most 0.03."], "outcome": "The top is a saddle that was converged on DFT's forces, with a negative curvature along its mode. DFT relaxations from its two sides gave the structures before and after it. Those could stop at 0.05 eV/Å, so either may be a shelf and no true minimum.", "top_above_the_reactants_eV": {"rev-vdW-DF2": 0.58, "r²SCAN+rVV10": 0.55, "optB88-vdW": 0.63, "RPBE": 0.54, "range": "0.09 eV, 16% of their mean size (0.08 eV without RPBE)"}, "reaction_energy_eV": {"rev-vdW-DF2": -0.54, "r²SCAN+rVV10": -0.61, "optB88-vdW": -0.56, "RPBE": -0.58, "range": "0.07 eV, 12% of their mean size (0.07 eV without RPBE)", "signs": "agree"}, "rates": {"about": "By transition-state theory, at kT/h over the highest in free energy of the top and the two sides, with no tunnelling, diffusion or count of equivalent paths. Where two fragments meet, a constant is per site, and is to be multiplied by both coverages. The adsorbate's atoms vibrate harmonically on a rigid slab, with imaginary modes and those under 50 cm⁻¹ raised to that, which understates the entropy of what is loosely bound.", "°C": [200, 300, 400], "forward": {"rev-vdW-DF2_zero_point_change_to_the_top_eV": -0.1, "rev-vdW-DF2_prefactor_over_the_top_at_300_°C_per_s": "4.9e+12", "log10_rate_constant_per_s": {"rev-vdW-DF2": [7.5, 8.5, 9.1], "r²SCAN+rVV10": [7.9, 8.8, 9.4], "optB88-vdW": [7.0, 8.1, 8.8], "RPBE": [8.0, 8.8, 9.4], "range": [1.0, 0.7, 0.6], "range_without_RPBE": [0.9, 0.7, 0.6]}}, "backward": {"rev-vdW-DF2_zero_point_change_to_the_top_eV": -0.01, "rev-vdW-DF2_prefactor_over_the_top_at_300_°C_per_s": "6.1e+12", "log10_rate_constant_per_s": {"rev-vdW-DF2": [0.9, 3.0, 4.5], "r²SCAN+rVV10": [0.5, 2.6, 4.2], "optB88-vdW": [0.2, 2.4, 4.0], "RPBE": [0.9, 3.0, 4.5], "range": [0.7, 0.6, 0.5], "range_without_RPBE": [0.7, 0.6, 0.5]}}}, "in_rev-vdW-DF2": {"apart": {"CH3CH2C(O)CCCHCHCH*": "C to 3 Mo (×2); H to 1 Mo; C to 2 Mo; C to 1 Mo (×2); C to 4 Mo; O to 2 Mo", "CH3CH2C(O)CCCHCHC*": "C to 3 Mo (×2); C to 2 Mo; C to 1 Mo (×2); C to 4 Mo; O to 2 Mo", "H*": "H to 2 Mo"}, "along_the_path": {"before": {"eV_against_the_top_on_the_structures_mesh": -0.03, "parting_C1–H2_Å": 1.24, "bonded": "C to 3 Mo (×3); H to 1 Mo; C to 1 Mo (×2); C to 2 Mo; O to 2 Mo"}, "top": {"eV_against_the_top_on_the_structures_mesh": 0.0, "parting_C1–H2_Å": 1.46, "bonded": "C to 3 Mo (×3); H to 1 Mo; C to 1 Mo (×2); C to 2 Mo; O to 2 Mo"}, "after": {"eV_against_the_top_on_the_structures_mesh": -0.33, "parting_C1–H2_Å": 2.24, "bonded": "C to 3 Mo (×3); H to 3 Mo; C to 1 Mo; C to 2 Mo (×2); O to 2 Mo"}}, "at_the_top": {"bonds_to_the_slab_Å": {"C1–Mo(s)": [2.09, 2.22, 2.23], "H2–Mo(s)": [1.84], "C3–Mo(s)": [2.21], "C5–Mo(s)": [2.42], "C7–Mo(s)": [2.22, 2.22, 2.26], "C8–Mo(s)": [2.15, 2.16, 2.53], "C9–Mo(s)": [2.48, 2.6], "O10–Mo(s)": [2.13, 2.16]}, "own_bonds_Å": {"C1–C3": 1.43, "C3–C5": 1.46, "C5–C7": 1.48, "C7–C8": 1.45, "C8–C9": 1.43, "C9–O10": 1.4, "C9–C11": 1.51, "C11–C14": 1.53}, "bader_charge_e": -2.86, "bader_charges_e": {"C1": -0.72, "C3": -0.16, "C5": -0.19, "C7": -0.56, "C8": -0.51, "C9": 0.35, "O10": -1.09, "C11": 0.07, "C14": 0.03}, "work_function_eV": {"clean": 4.45, "with_it": 4.11}, "d_band_centre_of_the_bonded_atoms_when_clean_eV": -0.18, "largest_move_of_a_slab_atom_Å": 0.19, "wavenumbers_cm-1": "790i 54 68 158 179 195 210 250 267 286 334 375 397 426 446 491 520 527 576 587 648 703 721 752 770 832 889 943 982 1029 1051 1121 1147 1181 1240 1252 1284 1303 1346 1360 1413 1441 1452 1506 2903 2936 2945 2997 2999 3012 3023", "structure_Å": "C1 0.00 0.00 0.77; H2 0.87 1.06 0.28; C3 0.83 -0.75 1.66; H4 0.42 -1.08 2.63; C5 2.12 -1.30 1.28; H6 2.55 -2.01 2.01; C7 3.12 -0.57 0.48; C8 4.11 0.38 0.95; C9 3.86 1.61 1.64; O10 4.93 2.51 1.67; C11 2.87 1.79 2.76; H12 1.92 1.31 2.50; H13 2.67 2.87 2.87; C14 3.41 1.22 4.07; H15 3.58 0.13 3.98; H16 2.70 1.39 4.89; H17 4.37 1.69 4.35; Mo(s) 0.16 0.62 -1.37; Mo(s) -1.98 -0.11 0.08; Mo(s) 0.21 -2.08 0.01; Mo(s) 2.23 -1.25 -1.43; Mo(s) 3.08 1.31 -0.70; Mo(s) 5.09 -0.72 -0.62; Mo(s) 6.09 1.67 0.04; Mo(s) 4.08 3.70 0.11"}}, "run_times": ["a search for a fragment's poses with the learned potential PET-MAD (83 atoms): 545 s on 16 vCPUs (AMD EPYC).", "a search for a step's saddles with the learned potential PET-MAD (83 atoms): 412 s on 16 vCPUs (AMD EPYC).", "rev-vdW-DF2 search for a saddle and its ends in our DFT code, with the learned potential PET-MAD choosing the steps, 2 runs (83 atoms): 414 to 473 s each on 16 vCPUs (AMD EPYC).", "rev-vdW-DF2 relaxation of a slab in our DFT code (66 atoms): 29 s on 16 vCPUs (AMD EPYC).", "rev-vdW-DF2 single point on a slab in our DFT code, with a search for lower electronic states, 3 runs (66 to 83 atoms): 27 to 518 s each on 16 vCPUs (AMD EPYC, Intel Xeon).", "r²SCAN+rVV10 single point on a slab in our DFT code, with a search for lower electronic states, 2 runs (66 to 83 atoms): 185 to 222 s each on 16 vCPUs (AMD EPYC).", "optB88-vdW single point on a slab in our DFT code, with a search for lower electronic states, 2 runs (66 to 83 atoms): 40 to 62 s each on 16 vCPUs (AMD EPYC).", "RPBE single point on a slab in our DFT code, with a search for lower electronic states, 2 runs (66 to 83 atoms): 35 to 63 s each on 16 vCPUs (AMD EPYC, Intel Xeon).", "searches for saddles and their ends with a learned potential, and not DFT (83 atoms): 37 s on one shared H100.", "rev-vdW-DF2 force constants of an adsorbate by finite differences in our DFT code, 3 runs (83 atoms): 905 to 1,556 s each on 16 vCPUs (AMD EPYC, Intel Xeon)."]}